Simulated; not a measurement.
{"formula": "Li2Ta3N5", "space_group": "C2/m", "property": "plasma frequency and Fermi velocity", "method": {"name": "r²SCAN", "program": "The DFT code and BoltzTraP2 26.3.1", "known_error": "In our tests on 28 metals, its plasma frequencies missed the measured ones by 13% in the median and were mostly too high, most of all in the magnets Fe and FeSn, at 1.7 and 2.6 times the measured."}, "notes": ["BoltzTraP2 interpolated the bands from 282 irreducible k-points. The sums over the Fermi surface are at 300 K, without spin–orbit coupling. The plasma frequency is Drude's, unscreened. All electrons are taken to have one mean free path λ, which isn't calculated. Correlations that make electrons heavier are left out."], "structure": {"cell": {"a": 9.818, "b": 4.194, "c": 9.634, "beta": 91.06}, "sites": [["Li", "4i", 0.0429, 0, 0.3465], ["Li", "4i", 0.1481, 0, 0.0474], ["Ta", "4i", 0.263, 0, 0.755], ["Ta", "4i", 0.358, 0, 0.4528], ["Ta", "4i", 0.4451, 0, 0.144], ["N", "4i", 0.0693, 0, 0.8439], ["N", "4i", 0.1546, 0, 0.5492], ["N", "4i", 0.2501, 0, 0.2492], ["N", "4i", 0.3622, 0, 0.9461], ["N", "4i", 0.4539, 0, 0.6541]], "relaxed_in": "r²SCAN", "starting_structure": "a calculated one from the Materials Project"}, "values": {"plasma_frequency_eV": 3.65, "rms_fermi_velocity_1e5_m_per_s": 5.86, "resistivity_times_mean_free_path_1e-16_ohm_m2": 23.3, "lowest_plasma_frequency_eV": 2.55, "highest_plasma_frequency_eV": 4.95, "resistivity_times_mean_free_path_along_best_axis_1e-16_ohm_m2": 14.6, "resistivity_times_mean_free_path_along_worst_axis_1e-16_ohm_m2": 38.3}, "ground_state": {"method": "r²SCAN", "program": "dft", "energy_above_hull_meV_per_atom": 20, "magnetic_order": "none"}, "notes_on_the_results": {"notes": ["The plasma frequency is 4.95 eV along b, 2.99 at 8° from [101] and 2.55 at 7° from [10−1], with a root mean square of 3.65. On their own k-mesh, these sums have 0.15 states per eV and atom at the Fermi level.", "The resistivity times λ is 14.6 × 10⁻¹⁶ Ω m² along b, 29.2 at 2° from [101] and 38.3 at 3° from [10−1], with a harmonic mean of 23.3."]}, "run_times": {"this_property": ["r²SCAN single point with band energies, 3 runs (20 atoms, 240 k-points): from 13 s (bands at 112 k-points) to 21 s (bands at 320 k-points) on 16 vCPUs (AMD EPYC), summing to 55 s.", "BoltzTraP2, band interpolation and Boltzmann transport, 2 runs (20 atoms, 6 bands): 4 s (112 irreducible k-points) and 5 s (282 irreducible k-points) on 4 vCPUs (Intel Xeon).", "Together these used 15 vCPU-minutes."]}}